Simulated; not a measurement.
{"formula": "Y", "space_group": "Fmm2", "property": "relaxed structure and formation energy", "method": {"name": "r²SCAN", "program": "dft", "known_error": "On elements in our tests, it missed measured volumes by 1.5% on average. Its competing phases and elements may have used any of our builds. Put on one zero, their energies agreed within 0.13 meV per atom in nine of ten, but about one magnetic run in fifty ended in another state."}, "notes": ["A learned potential took the relaxation's first steps, and DFT finished it. No distortion of lower symmetry was looked for, except any that an order of spins or orbitals brings, so the crystal may be unstable against one.", "The hull is built from a list of measured and predicted phases of these elements, in the same method. Most of those were relaxed by a learned potential and then loosely by DFT, which in a few left the potential's cell as it was.", "In our tests the cohesive energies of 22 transition metals missed by 0.4 eV per atom on average, and a compound carries its elements' errors in proportion.", "The states at the Fermi level are averaged over about 0.1 eV.", "A label such as Y1 counts that element's sites, in the structure's order."], "caution": "Some of these results are doubtful; see the notes after them.", "values": {"formation_energy_eV_per_atom": 0.049, "energy_above_hull_meV_per_atom": 49, "cohesive_energy_eV_per_atom": 4.07, "band_gap_eV": 0.0, "states_at_fermi_level_per_eV_per_atom": 1.1, "unenhanced_sommerfeld_coefficient_mJ_per_K2_per_mol_of_atoms": 2.58, "density_g_per_cm3": 4.4, "volume_Å3_per_atom": 33.52, "magnetic_order": "antiferromagnetic", "kind_of_order_is_decided_in_this_method": true, "net_moment_μB_per_formula_unit": 0.0, "dimensions_of_bonding": 3, "is_polar": true, "nearest_neighbours_Å": {"Y–Y": 3.55}, "neighbours": {"Y1": "12 Y at 3.57 to 3.69 Å [anticuboctahedron]", "Y2": "11 Y at 3.55 to 3.69 Å"}}, "measured": ["Measured on Y (P63/mmc): Sommerfeld coefficient 8.2 mJ/(K²·mol of atoms).", "Measured on Y (P63/mmc): Sommerfeld coefficient 8.37 mJ/(K²·mol of atoms).", "Measured on Y (α, P63/mmc): Sommerfeld coefficient 7.878 mJ/(K²·mol of atoms).", "Measured on Y (phase not stated): band gap 0 eV (metallic, no gap).", "Measured on Y (α, P63/mmc): band gap 0 eV (a metal, no gap).", "Measured on Y (P63/mmc): cohesive energy 423 kJ/mol, or 4.38 eV per atom (enthalpy of atomization).", "Measured on Y (P63/mmc): cohesive energy 424.7 kJ/mol (sublimation enthalpy at 298 K).", "Measured on Y (P63/mmc): cohesive energy 4.37 eV per atom (0 K).", "Measured on Y (hcp, P63/mmc): density 4.472 g/cm³ (298 K).", "Measured on Y (hexagonal, P63/mmc): density 4.5 g/cm³.", "Measured on Y (P63/mmc): density 4.457 g/cm³.", "Measured on Y (P63/mmc): volume 33.01 Å³/atom (diffraction).", "Measured on Y (P63/mmc): volume 33.79 Å³/atom (diffraction)."], "structure": {"cell": {"a": 3.691, "b": 17.63, "c": 6.181}, "sites": [["Y", "4a", 0, 0, 0], ["Y", "8c", 0, 0.1641, 0.3399]], "relaxed_in": "r²SCAN", "before_relaxation": {"source": "a calculated one from the Open Quantum Materials Database", "space_group": "Fmm2", "cell": {"a": 3.671, "b": 17.251, "c": 6.097}, "sites": [["Y", "4a", 0, 0, 0], ["Y", "8c", 0, 0.1649, 0.3363]]}}, "notes_on_the_results": {"notes": ["The formation energy is relative to hcp Y (ferromagnetic in r²SCAN, unlike the real metal; the moments lower that metal by about 40 meV per Y atom).", "Another structure of this formula, a measured one (COD 9010984) in space group P6_3/mmc, lies 49 meV per atom below the crystal. That structure has a formation energy of 0.000 eV per atom and 33.7 Å³ per atom, and is listed with 2 atoms in its primitive cell. On its own mesh of k-points, that structure's gap is zero in r²SCAN.", "DFT often gives a metal weak moments that the real one lacks, so this one's may not be real.", "In its magnetic order, a distortion shifts atoms by up to 0.01 Å, which is averaged out in the structure that is given."]}, "run_times": {"relaxation_and_ground_state": ["The learned potential PET-MAD, first guess at the structure, which DFT may not use (3 atoms): 12 s on 4 vCPUs (Intel Xeon).", "r²SCAN single point, 10 runs: from 7 s (3 atoms, 315 k-points, light settings) to 65 s (6 atoms, 160 k-points, spin-polarised, light settings) on 4 vCPUs (Intel Xeon), summing to 4.6 min.", "r²SCAN single point, 5 runs (spin-polarised): from 11 s (6 atoms, 160 k-points, light settings) to 41 s (12 atoms, 100 k-points, light settings) on 16 vCPUs, summing to 2.2 min.", "r²SCAN relaxation (3 atoms, 400 k-points, spin-polarised, 5 steps): 41 s on 4 vCPUs (Intel Xeon).", "r²SCAN relaxation, 6 runs (spin-polarised): from 29 s (6 atoms, 216 k-points, 5 steps) to 1.7 min (12 atoms, 576 k-points, 2 steps) on 16 vCPUs (Intel Xeon), summing to 6.5 min.", "r²SCAN single point with band energies (12 atoms, 576 k-points, bands at 147 k-points, spin-polarised): 3.4 min on 16 vCPUs (Intel Xeon).", "Together these used 3.6 vCPU-hours."]}}